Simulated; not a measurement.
{"formula": "LaH2I", "space_group": "R-3m", "property": "one free layer's structure and bands, and the energy to peel it off the crystal", "method": {"name": "r²SCAN+rVV10, with HSE06 for the gap that is marked so", "program": "dft", "known_error": "In our tests its exfoliation energies lay within the wide scatter of measurements for three crystals and 35% under the one measurement for a fourth, the gaps of 11 monolayers were on average a fifth narrower than tunnelling spectra give on a substrate (which itself narrows them), and the ionisation energies of three dichalcogenides were within 0.15 eV of the usual values on a substrate, so that with the narrow gaps their affinities came out 0.4 to 0.6 eV too large, while wide-gap BN's ionisation energy was 1.5 eV too small. Those tests were all without HSE06."}, "notes": ["The layer's other figures leave out spin–orbit coupling.", "The shortest contact between the crystal's layers is I–I.", "The layer was relaxed with about 14 Å of vacuum between its images, keeping its symmetry, and wasn't tested for distortions or unstable vibrations. Its cell is converged to about 0.3% by its stress, with any steps made between relaxations in fixed cells.", "The space group and the ground state are the bulk crystal's, as are the sizes of the errors in the later notes, though their warnings about the method hold for the layer too.", "The remaining notes are on the crystal's structure and ground state.", "The gap in r²SCAN+rVV10 is typically 20 to 30% too narrow, by our tests."], "caution": "Some of these results are doubtful; see the notes after them.", "structure": {"free_layer": {"layer_group_in_its_standard_setting": "p-3m1", "cell": {"a": 4.104, "b": 4.104, "gamma": 120.0}, "columns": ["element", "x", "y", "height_Å"], "atoms": [["La", 0.6667, 0.3333, -1.717], ["La", 0.3333, 0.6667, 1.717], ["H", 0.0, 0.0, -1.526], ["H", 0.3333, 0.6667, -0.712], ["H", 0.6667, 0.3333, 0.712], ["H", 0.0, 0.0, 1.526], ["I", 0.3333, 0.6667, -3.954], ["I", 0.6667, 0.3333, 3.954]], "relaxed_in": "r²SCAN+rVV10"}, "bulk_crystal": {"cell": {"a": 4.104, "c": 34.083}, "sites": [["La", "6c", 0, 0, 0.1163], ["H", "6c", 0, 0, 0.1876], ["H", "6c", 0, 0, 0.4552], ["I", "6c", 0, 0, 0.2827]], "relaxed_in": "r²SCAN+rVV10", "starting_structure": "a calculated one, made by putting other elements into a structure from the Materials Project or the Crystallography Open Database and relaxing it with the learned potential PET-OMat"}}, "values": {"exfoliation_energy_meV_per_Å2": 14.8, "exfoliation_energy_meV_per_atom": 27, "layer_band_gap_eV": 2.57, "layer_gap_is_direct": false, "layer_least_direct_gap_eV": 3.0, "layer_valence_top_at": "Γ", "layer_conduction_bottom_at": "K", "layer_band_gap_hse06_eV": 3.04, "layer_band_gap_with_spin_orbit_eV": 2.57, "layer_ionisation_energy_eV": 6.34, "layer_electron_affinity_eV": 3.77, "layer_magnetic_order": "none", "layer_thickness_between_outermost_nuclei_Å": 7.91, "layer_strain_when_freed_percent": 0.0, "layer_spacing_in_the_crystal_Å": 11.36, "shortest_contact_between_layers_Å": 4.19}, "ground_state": {"method": "r²SCAN+rVV10", "program": "dft", "energy_above_hull_meV_per_atom": 0, "magnetic_order": "none"}, "notes_on_the_results": {"notes": ["Where the edges lie is less sure than the gap, since other valleys may come close.", "In HSE06, by the DFT code, at the same positions and without spin–orbit coupling, the layer's gap is 3.04 eV, indirect by 0.40 eV. The crystal's gap in HSE06 is 3.02 eV.", "In the DFT code's r²SCAN+rVV10, the layer's gap is 2.57 eV with spin–orbit coupling and 2.57 eV without."]}, "run_times": {"this_property": ["r²SCAN+rVV10 single point, 7 runs (8 atoms): from 6 s (25 k-points, cell with vacuum) to 12 s (108 k-points) on 4 vCPUs (Intel Xeon), summing to 55 s.", "r²SCAN+rVV10 relaxation in a fixed cell, 3 runs (8 atoms): from 9 s (108 k-points, 2 steps) to 10 s (36 k-points, cell with vacuum, 5 steps) on 4 vCPUs (Intel Xeon), summing to 29 s.", "r²SCAN+rVV10 single point with band energies, 6 runs (8 atoms, 36 k-points, cell with vacuum): from 12 s (bands at 34 k-points) to 15 s (bands at 33 k-points) on 4 vCPUs (Intel Xeon), summing to 78 s.", "HSE06 single point with band energies, 2 runs (8 atoms): 13 s (64 k-points, bands at 4 k-points) and 25 s (36 k-points, bands at 3 k-points, cell with vacuum) on 16 vCPUs (Intel Xeon).", "r²SCAN+rVV10+SOC single point with band energies (8 atoms, 25 k-points, bands at 12 k-points, cell with vacuum): 5 s on 16 vCPUs (AMD EPYC).", "Together these used 22 vCPU-minutes."]}}